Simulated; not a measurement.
{"film": "amorphous Ga₂O₃", "defect": "an oxygen vacancy", "method": "Plane-wave PAW DFT in VASP 6.6.1, with the potentials In_d, Ga_d_GW, Zn, O and H, at 450 eV, in a periodic amorphous cell of about 72 metal atoms, made self-consistent at the one k-point (¼, ¼, ¼). Each run begins with a rough one in PBEsol, which in a charged cell gives a BRMIX warning, as it starts from neutral atoms. Every run is a single point at a structure that r²SCAN relaxed in our DFT code, in a cell that a learned potential had quenched. A defect's structure is a minimum from a search about one site. It needn't be the lowest there, nor its charge the stable one. The cell has one defect for about 100 O, and a uniform background cancels any charge. Its O are matched to the perfect film's by the least movement, which also names any vacant site, and a distance from the defect is from the nearest of that site and its H. r²SCAN and LAK are meta-GGAs, and HSE06 is a screened hybrid. A quadrupole coupling, as NMR sees it, is C_Q = eQV_zz/h, where V_zz is the largest principal value in size of the electric field gradient at the nucleus, with the atoms at rest and no spin. η is that tensor's asymmetry, from 0 to 1, and near 1 the sign of C_Q means little. Q is 2.85783 for ²H, −25.58 for ¹⁷O, 772 for ¹¹⁵In, 107 for ⁷¹Ga and 122 for ⁶⁷Zn, in mb (Pyykkö, Mol. Phys. 116, 1328, 2018), the last good to 8%. The cores are frozen, so their polarisation is left out. The atoms described are any H, any hydroxyl's O, the nearest metal to any H on metal and, where electrons are trapped, the nearby metal or pair of metals whose spheres gain most s electrons in r²SCAN. Beside an H, those must also match the metals that hold the electrons in our DFT code. If that leaves no O or no metal, the most changed one is added, which is that within 4 Å whose 1s level the defect moves most, up or down. In, Ga and Zn count as bonded to O within 2.65, 2.35 and 2.5 Å, and to H within 2.45, 2.2 and 2.25, and H to O within 1.3.", "film's_making": "The film is modelled by 8 cubic, periodic and stoichiometric cells of 180 atoms, with no surface and no hydrogen of their own. A learned potential cooled each from a melt, at 10 K/ps from 1,900 to 700 K, at no pressure. r²SCAN relaxed the cells to zero pressure, though a cube keeps a shear stress of about 1 GPa, and aged them: it put a vacancy (neutral, and +2) or a proton at each O, or a hydride beside each metal atom, relaxed, undid that and relaxed again, and kept any form that was over 0.04 eV lower with no O–O or metal–metal bond. A wider search can still find lower ones. A sputtered or ALD film isn't made so, and its structure may differ.", "known_errors": "Against PySCF's r²SCAN with all electrons in 11 small molecules, the gradients at In, Ga and Zn were on average 10 to 12% too small with the usual potentials, and 2 to 4% with semicore ones, which free the next s and p shells. With either they were about 4% too small at O, and 3% too large at H. In four cells of amorphous InGaZnO₄, semicore potentials raised In's by 10%, Ga's by 9% and Zn's by 4%. No value here is corrected for that. In five defects' cells with the usual potentials, a cutoff of 600 eV or four k-points moved an element's in r²SCAN by under 1% on average. No larger cell was tried, and no second code has repeated a film.", "lab_check": "Against seven measured couplings of Zn, Ga and O in crystalline oxides and hydroxides, r²SCAN's median miss was 20%, which misses our bar of 15%, LAK's 20% and HSE06's 18%. r²SCAN's were 20 to 26% too small at three Ga, 43% at the one Zn, and up to 17% too large at three O. With semicore potentials, which we tried afterwards, its median miss was 18%. We found none at In or H, or in a film.", "series": "Quadrupole couplings: oxygen vacancies in amorphous Ga₂O₃", "cell": {"name": "cell 2, site 154", "atoms_with_no_defect": "Ga72 O108", "side_Å": 12.88, "film's_density_g/cm³": 5.26}, "charge": "+2", "metals_about_the_vacant_site_in_the_perfect_film": "Ga3", "atoms_within_4_Å_of_the_defect_or_described_below,_by_their_numbers_in_this_cell,_xyz_in_Å": "the vacant site: 0.00 0.00 0.00; O 120: -1.46 -0.08 -1.39; Ga 61: -1.91 -0.98 0.21; O 92: -0.82 -1.15 1.73; Ga 16: -0.39 1.49 -1.72; O 98: 1.70 1.06 1.78; Ga 46: 0.38 -0.01 2.66; O 154: 0.65 2.59 -0.63; O 87: -1.41 -2.61 -0.81; Ga 37: 1.85 2.59 0.77; O 125: 0.78 0.92 -3.07; O 100: -0.92 1.48 2.82; O 155: -3.15 0.53 0.92; O 111: 1.87 -1.26 2.65; O 119: -2.10 2.35 -1.52; Ga 59: -2.61 1.94 1.96; Ga 26: -2.02 -2.11 -2.50; Ga 4: -3.06 0.79 -2.25; Ga 56: 3.11 0.10 2.43; O 161: 3.41 2.02 -0.40", "nuclei": [{"nucleus": "¹⁷O of atom 155", "is": "the most changed O within 4 Å", "neighbours_(and_how_many_O_each_metal_has)": "Ga at 1.84 Å (4 O), Ga at 1.87 Å (4 O), Ga at 2.08 Å (5 O)", "from_the_defect_Å": 3.33, "in_the_perfect_film": "Ga at 1.79 Å (4 O), Ga at 1.79 Å (4 O)", "moved_from_there_Å": 0.71, "in_the_perfect_film_in_r²SCAN": {"C_Q_MHz": 4.61, "η": 1.0}, "C_Q_MHz": {"r²SCAN": 5.34, "LAK": 5.02, "HSE06": 5.52}, "η": {"r²SCAN": 0.42, "LAK": 0.43, "HSE06": 0.43}}, {"nucleus": "⁷¹Ga of atom 16", "is": "the most changed metal within 4 Å", "neighbours": "O at 1.87, 1.88, 1.92, 1.94 and 2.22 Å; nearest metal Ga at 2.81 Å", "from_the_defect_Å": 2.31, "in_the_perfect_film": "O at 1.85, 1.92, 1.92, 1.93 and 2.15 Å; nearest metal Ga at 2.97 Å", "moved_from_there_Å": 0.44, "in_the_perfect_film_in_r²SCAN": {"C_Q_MHz": -10.9, "η": 0.67}, "C_Q_MHz": {"r²SCAN": 27.0, "LAK": 27.1, "HSE06": 27.6}, "η": {"r²SCAN": 0.36, "LAK": 0.36, "HSE06": 0.35}}], "other_atoms_within_4_Å": {"columns": "the atom (and its neighbours), its distance from the defect in Å, C_Q in MHz in the perfect film in r²SCAN, the same here in r²SCAN, LAK and HSE06, and η here in r²SCAN", "rows": ["O 120 (Ga3, was Ga4) 2.02 -1.82 4.48 4.32 4.56 0.35", "Ga 61 (5 O) 2.16 20.8 6.3 6.5 6.6 1.00", "O 92 (Ga3) 2.23 4.93 6.99 6.62 7.14 0.34", "O 98 (Ga3) 2.68 4.31 5.49 5.10 5.68 0.27", "Ga 46 (5 O) 2.69 -10.1 -7.8 -7.7 -8.1 0.56", "O 154 (Ga3) 2.75 6.43 6.92 6.58 7.09 0.41", "O 87 (Ga3) 3.07 5.43 6.17 5.76 6.35 0.61", "Ga 37 (5 O) 3.27 14.8 7.7 7.9 7.8 0.60", "O 125 (Ga3) 3.30 6.27 5.58 5.21 5.74 0.35", "O 100 (Ga4, was Ga3) 3.32 5.24 1.86 1.76 1.89 0.83", "O 111 (Ga3) 3.48 5.38 5.08 4.76 5.20 0.29", "O 119 (Ga4) 3.50 -2.69 2.86 2.71 2.97 0.62", "Ga 59 (4 O) 3.79 22.3 30.2 30.3 31.4 0.85", "Ga 26 (4 O, was 5 O) 3.84 6.7 14.5 14.8 -15.0 0.99", "Ga 4 (5 O) 3.88 -26.9 18.4 18.6 19.1 0.37", "Ga 56 (4 O) 3.94 19.5 -19.0 -18.9 -19.8 0.63", "O 161 (Ga3) 3.98 3.78 4.13 3.87 4.29 0.31"]}, "run_times": ["r²SCAN ground state, with core levels and field gradients, in VASP, 2 runs (179 to 180 atoms): 594 to 666 s each on 16 vCPUs (AMD EPYC, Intel Xeon).", "LAK ground state, with core levels and field gradients, in VASP (179 atoms): 672 s on 16 vCPUs (AMD EPYC).", "HSE06 ground state, with core levels and field gradients, in VASP (179 atoms): 3,144 s on 16 vCPUs (AMD EPYC)."]}